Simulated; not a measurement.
{"formula": "NiRhP", "space_group": "P-62m", "property": "orbital make-up of the electronic states", "method": {"name": "r²SCAN, with Löwdin's projections of the states", "program": "our DFT code", "known_error": "In our tests on 61 crystals, our DFT code and VASP agreed within 0.05 eV on a centre and 1 point on a share nine times in ten, but another choice of orbitals often changes a share by 10 to 60% of itself, and typically moves a centre by 0.1 eV, or by 0.3 for an early metal's d and 0.7 for a metal's p."}, "notes": ["Our DFT code projects the states on free atoms' orbitals, made orthogonal by Löwdin's method, and our own script averages over energy, so counts and shares are approximate.", "A shell's centre is the mean energy of the middle 80% of its filled states, over all its element's atoms, and its marks are the means around their 10% and 90% points. Its count includes its share of the bonds, so a formally empty shell has one too.", "Energies are from the Fermi level, and states are counted down to −12 eV, or −17 for P 3p. A shell may have gaps between its marks, so its centre is a mean and needn't be a level. Weight in a distant band can pull a mark far out, and the centre too.", "Densities of states are of both spins, and are converged to about 5%, except beside narrow peaks and in dips. Those at the Fermi level are averaged over about 0.1 eV, so beside a steep edge they take in its tail.", "The rest of the states lies in shells that aren't named, such as most elements' outer s, or in no orbital, as between the atoms. Most metals' empty p shells aren't projected on, so their neighbours' counts and shares take in part of that weight.", "The remaining notes are on the crystal's structure and ground state.", "A real form can lie above another if it is made at high pressure or temperature. DFT can also misrank two forms, as r²SCAN puts rutile above anatase, and hcp Co above bcc."], "caution": "The crystal's structure or ground state is in some doubt; see the notes after the results.", "values": {"filled_shells": {"Ni 3d": {"electrons_per_atom": 8.8, "centre_eV": -2.45, "lower_mark_eV": -4.8, "upper_mark_eV": -0.9}, "Rh 4d": {"electrons_per_atom": 8.3, "centre_eV": -2.96, "lower_mark_eV": -6.0, "upper_mark_eV": -0.7}, "P 3p": {"electrons_per_atom": 3.6, "centre_eV": -5.84, "lower_mark_eV": -7.7, "upper_mark_eV": -2.2}}, "states_at_the_fermi_level_per_eV_per_atom": 0.42, "mean_states_per_eV_per_atom_in_ranges_from_the_fermi_level": {"−1.5 to 0 eV": 0.95, "−0.3 to 0 eV": 0.63, "0 to 0.3 eV": 0.24, "0 to 1.5 eV": 0.35}, "shares_at_the_fermi_level_percent": {"Rh 4d": 48, "Ni 3d": 24, "P 3p": 18, "the rest": 10}, "states_at_the_fermi_level_per_eV_per_atom_of_its_element": {"Ni 3d": 0.3, "Rh 4d": 0.61, "P 3p": 0.23}}, "structure": {"cell": {"a": 5.925, "c": 3.502}, "sites": [["Ni", "3f", 0.2589, 0, 0], ["Rh", "3g", 0.6101, 0, 0.5], ["P", "1b", 0, 0, 0.5], ["P", "2c", "1/3", "2/3", 0]], "relaxed_in": "r²SCAN", "starting_structure": "a calculated one from the Materials Project"}, "ground_state": {"method": "r²SCAN", "program": "our DFT code", "energy_above_hull_meV_per_atom": 71, "magnetic_order": "none"}, "notes_on_the_results": {"notes": ["Within 1.5 eV of the Fermi level the density of states, per eV and atom and averaged over about 0.1 eV, is highest (1.73) at −0.95 eV. It stays above half of that from −1.28 to −0.53 eV. Within 1.5 eV of the Fermi level it is lowest (0.17) at +0.30 eV.", "The remaining notes are on the crystal's structure and ground state.", "The crystal lies 71 meV per atom above another structure of this formula, one from the Materials Project in space group P4/nmm."]}, "run_times": {"this_property": ["Our DFT code, r²SCAN single point with density of states (9 atoms, 490 k-points, 3,211-point k-mesh for the density of states): 76 s on 4 vCPUs (Intel Xeon)."]}}